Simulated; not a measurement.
{"formula": "Zr3Al3C5", "space_group": "P6_3/mmc", "property": "dilute substitutional solute", "of": {"solute": "V"}, "method": {"name": "r²SCAN supercell, relaxed in a fixed cell and corrected for its strain", "program": "dft", "known_error": "In pure non-magnetic metals, plain r²SCAN missed 22 measured heats of solution by 0.13 eV on average and up to 0.5, 32 changes of volume by 0.6 Å³ and up to 3.8, with transition metals' the worst, and 18 bindings with a vacancy by 0.07 eV and up to 0.2, and all three heats at saturation were 0.3 to 0.7 eV too high; no compound was checked."}, "notes": ["One atom of V took the place of one of Al or Zr or C in a supercell of 154 atoms that repeats every 8.9 Å, and the atoms were relaxed in the fixed cell. Each of seven unlike sites was calculated.", "An element's sites are numbered in the order in which the structure lists them."], "values": {"replaces": "Al", "site": ["Al", "4f", "1/3", "2/3", 0.1774], "heat_of_solution_from_its_element_eV": 0.0, "chemical_potential_of_the_replaced_atom_for_that_heat_from_its_element_eV": -0.5, "heat_of_solution_at_saturation_eV": 1.16, "change_of_volume_Å3_per_solute_atom": 0.6}, "structure": {"cell": {"a": 3.348, "c": 27.638}, "sites": [["Zr", "2a", 0, 0, 0], ["Zr", "4f", "1/3", "2/3", 0.5955], ["Al", "2b", 0, 0, 0.25], ["Al", "4f", "1/3", "2/3", 0.1774], ["C", "2c", "1/3", "2/3", 0.25], ["C", "4e", 0, 0, 0.1525], ["C", "4f", "1/3", "2/3", 0.0502]], "relaxed_in": "r²SCAN", "starting_structure": "a calculated one from the Materials Project"}, "ground_state": {"method": "r²SCAN", "program": "dft", "energy_above_hull_meV_per_atom": 0, "magnetic_order": "none"}, "notes_on_the_results": {"notes": ["Its heat of solution on Al2 is 0.00 eV, counted from bcc V (space group Im-3m). That is for the growth of the host that favours the solute most, with a chemical potential, counted from the element at 0 K, of −0.50 eV for Al, in equilibrium with elemental C and solid Zr₄Al₃C₆ from the Materials Project. The heat would be 0.04 eV on Zr2, 0.09 eV on Zr1, 0.67 eV on Al1, 5.10 eV on C1, 5.84 eV on C2 and 7.21 eV on C3, in the growth that favours each. So those differences needn't be site preferences. The V prefers the site of Al2 to that of Zr2 by 0.11 eV where the host is grown poorest in Al, the site of Zr2 to that of Al2 by 0.03 eV where it is poorest in Zr, and the site of Al2 to that of Zr2 by 0.27 eV where it is poorest in C. At saturation the heat on Al2 is 1.16 eV, with chemical potentials, counted from the elements at 0 K, of −0.92 eV for V and −0.26 eV for Al, in equilibrium with solid Zr₄Al₃C₆ from the Materials Project, solid V₆C₅ from the Materials Project and solid V₁₂Al₃C₈ from the Materials Project. The higher the heat at saturation, the less dissolves.", "With the V on Al2, relaxing moves the nearest atoms: 4 C by 0.07 Å inwards on average. The V stays on the site, and as nearest neighbours has 4 C at 1.97 Å. By the cell's stress and the host's bulk modulus, each atom of V would swell the crystal by 0.6 Å³, or 5% of a mean atom's volume. The V has next to no moment.", "On Zr2 the V would change the volume by −6.4 Å³, has a moment of 0.81 μB, and has 6 C at 2.14 to 2.56 Å. On Zr1 it would change the volume by −7.0 Å³, has a moment of 0.77 μB, and has 6 C at 2.33 Å. On Al1 it would change the volume by +1.2 Å³, has a moment of 1.24 μB, and has 3 C at 1.99 Å. On C1 it would change the volume by +8.7 Å³, ends 1.90 Å off the site, has a moment of 0.86 μB, and has 4 C at 2.26 to 2.46 Å and 6 Al at 2.28 to 2.65 Å.", "No site between the atoms was calculated. Each cell was relaxed again after the V had been pushed 0.3 Å off its place, so that no symmetry could hold it. That lowered the cell's energy by 0.02 eV for the lone V on Al1 and 5.90 eV for the lone V on C1, and the results above are for those forms. A lower form may still have been missed. Zero-point motion and the entropy of vibrations are left out."]}, "run_times": {"this_property": ["Choice of a supercell, 2 runs: 1 to 2 s each on 16 vCPUs (AMD EPYC).", "r²SCAN single point (22 atoms, 1,029 k-points): 69 s on 16 vCPUs (AMD EPYC).", "r²SCAN single point, 25 runs: from 40 s (154 atoms, 9 k-points, spin-polarised) to 16 min (154 atoms, 147 k-points) on 16 vCPUs (AMD EPYC), summing to 2.2 h.", "r²SCAN single point, 2 runs (154 atoms, 147 k-points, spin-polarised): 22 to 24 min each on 32 vCPUs (Intel Xeon).", "r²SCAN relaxation in a fixed cell, 31 runs (154 atoms, 9 k-points): from 33 s (5 steps) to 11 min (spin-polarised, 18 steps) on 16 vCPUs (AMD EPYC), summing to 81 min.", "Together these used 82 vCPU-hours.", "Its runs, timed or not, include those on the perfect crystal, but not any shared ones behind its elements' energies and its competing phases."]}}